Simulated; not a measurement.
{"formula": "C4H3N3O4Zn", "space_group": "Pca2_1", "property": "band gap under pressure", "method": {"name": "r²SCAN+rVV10, from cells of slightly less and more volume with the shape and atoms relaxed, at 0 K", "program": "dft", "known_error": "In our tests of r²SCAN on nine mostly stiff crystals without moments, the gap's dE/d ln V was on average 1.0 eV from the measured one and its dE/dP 7 meV per GPa, though a soft crystal's error per GPa can be many times that."}, "notes": ["Its molecules, chains or layers are only weakly bound to one another, so the modulus, and any slope per GPa, is rough.", "The remaining notes are on the crystal's structure and ground state.", "The gap in r²SCAN+rVV10 is typically 20 to 30% too narrow, by our tests."], "structure": {"cell": {"a": 13.982, "b": 4.546, "c": 10.662}, "sites": [["Zn", "4a", 0.1478, 0.215, 0], ["C", "4a", 0.0346, 0.7436, 0.0199], ["C", "4a", 0.1324, 0.9736, 0.7387], ["C", "4a", 0.1813, 0.9691, 0.6253], ["C", "4a", 0.2366, 0.207, 0.2591], ["O", "4a", 0.0209, 0.0171, 0.0191], ["O", "4a", 0.0876, 0.4084, 0.2557], ["O", "4a", 0.1158, 0.6333, 0.9991], ["O", "4a", 0.1766, 0.4648, 0.4224], ["N", "4a", 0.1623, 0.3701, 0.3151], ["N", "4a", 0.1853, 0.1258, 0.823], ["N", "4a", 0.2354, 0.1171, 0.1395], ["H", "4a", 0.0267, 0.4008, 0.5383], ["H", "4a", 0.064, 0.8789, 0.7621], ["H", "4a", 0.1606, 0.8716, 0.5374]], "relaxed_in": "r²SCAN+rVV10", "starting_structure": "a measured one from the Crystallography Open Database"}, "values": {"gap_slope_with_pressure_meV_per_GPa": -69.5, "gap_slope_with_log_volume_eV": 1.28, "least_direct_gap_slope_with_log_volume_eV": 1.28, "hydrostatic_bulk_modulus_GPa": 18.4}, "ground_state": {"method": "r²SCAN+rVV10", "program": "dft", "energy_above_hull_meV_per_atom": 388, "band_gap_eV": 2.59, "magnetic_order": "none"}, "notes_on_the_results": {"notes": ["With 2% less and more volume (steps of 0.02 in ln V), and the shape and atoms relaxed, the pressure changes by +0.40 and −0.34 GPa, which is a bulk modulus of 18.4 GPa. Each 1% of volume changes a by 0.50%, b by 0.46% and c by 0.04%.", "The r²SCAN+rVV10 gap changes by −26 meV when squeezed and by +25 meV when stretched, so dE/d ln V is 1.28 eV and dE/dP is −69.5 meV per GPa.", "The gap stays direct, so the least direct gap has nearly the same slope."]}, "run_times": {"this_property": ["r²SCAN+rVV10 relaxation in a fixed cell, 8 runs (60 atoms, 60 k-points): from 22 s (1 step) to 3.1 min (7 steps) on 16 vCPUs, summing to 11 min.", "r²SCAN+rVV10 single point with band energies, 3 runs (60 atoms, 16 k-points): from 15 s (bands at 25 k-points) to 30 s (bands at 16 k-points) on 16 vCPUs, summing to 68 s.", "Together these used 3.3 vCPU-hours."]}}